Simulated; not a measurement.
{"formula": "NpH2Cl8", "space_group": "C2/m", "property": "magnetic ground state among collinear orders", "method": {"name": "r²SCAN+rVV10", "program": "dft", "known_error": "On compounds of Ce, Yb and the actinides in our tests, it told rightly whether a magnet has a net moment or is an antiferromagnet in 29 of 41, and gave moments to 30 of 43 that have no magnetic order."}, "notes": ["The moments are spins alone, and a site's is that within a sphere whose radius is about 0.4 of its atom's shortest bond.", "A label such as Cl1 counts that element's sites, in the structure's order.", "The values with spin–orbit coupling rest on a further run, with no atom moved and the spins started along c. All the others leave it out. A small change in an actinide's spin doesn't show that the coupling matters little.", "A partly filled 5f shell has several states in r²SCAN, and a calculation can end in one that is up to 0.1 eV per atom above the lowest, with another gap and another ranking of the magnetic orders.", "The moments on neptunium are the spins alone, without the orbital moment, which opposes the spin and is usually as large or larger. The real moments on neptunium, and their order, may be quite different, or they may vanish.", "r²SCAN puts the filled 5f levels of neptunium too high and the empty ones too low, so the real gap may be much wider than r²SCAN's, as it was by 1.5 to 2 eV in our tests of three dioxides.", "With spin–orbit coupling a gap in r²SCAN+rVV10 is usually too narrow, so it needn't be nearer the real one than the gap without."], "caution": "Some of these results are doubtful; see the notes after them.", "values": {"magnetic_order": "ferromagnetic", "kind_of_order_is_decided_in_this_method": false, "net_moment_μB_per_formula_unit": 1.0, "magnetisation_T": 0.042, "site_moments_μB": {"Np": 1.37, "Cl1": -0.08, "Cl3": -0.07}, "with_spin_orbit": {"sizes_of_spin_moments_μB": {"Np": 1.23}, "net_spin_moment_μB_per_formula_unit": 0.94}, "without_it_on_the_same_k_points": {"sizes_of_spin_moments_μB": {"Np": 1.37}, "net_spin_moment_μB_per_formula_unit": 1.0}, "list_of_orders": [{"order": "spins opposed in none of the Np–Np pairs at 6.38 Å and half at 6.95 Å", "energy_meV_per_magnetic_atom": -0.2}, {"order": "spins opposed in all of the Np–Np pairs at 6.38 Å and half at 6.95 Å", "energy_meV_per_magnetic_atom": -0.2}, {"order": "spins opposed in none of the Np–Np pairs at 6.38 Å and all at 6.95 Å", "energy_meV_per_magnetic_atom": -0.1}, {"order": "spins opposed in all of the Np–Np pairs at 6.38 Å and all at 6.95 Å", "energy_meV_per_magnetic_atom": -0.1}, {"order": "parallel spins", "energy_meV_per_magnetic_atom": 0}]}, "structure": {"cell": {"a": 11.807, "b": 7.345, "c": 6.384, "beta": 89.13}, "sites": [["Np", "2a", 0, 0, 0], ["H", "4i", 0.2771, 0, 0.2837], ["Cl", "4i", 0.1239, 0, 0.6907], ["Cl", "4i", 0.3769, 0, 0.3616], ["Cl", "8j", 0.1188, 0.2351, 0.158]], "relaxed_in": "r²SCAN+rVV10", "starting_structure": "a calculated one from the Alexandria database"}, "ground_state": {"method": "r²SCAN+rVV10", "program": "dft", "energy_above_hull_meV_per_atom": 22}, "notes_on_the_results": {"notes": ["By their coarse meshes of k-points, the list's energies can be several meV off.", "The lowest orders that were compared lie within 1 meV per magnetic atom of each other, so in this method the crystal would order only below about 10 K, if at all, unless other pairs of spins couple more strongly.", "The magnetic order is undecided, since the lowest states are too close to rank with confidence. One of them has opposed spins and no net moment, and the values are for another.", "No state is clearly lower than this one, of those found from 11 collinear starts. The list's distances and energies, per Np, are from rougher runs with fewer k-points, on the structure relaxed from parallel spins. With the full k-points, and relaxed only where that promised a gain, the best other state lies 0.2 meV per Np lower. That is so slight that parallel spins are shown by convention. The list leaves out further states, from 0.0 up."]}}